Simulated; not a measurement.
{"formula": "RuOsP4", "space_group": "P2/m", "property": "relaxed structure and formation energy", "method": {"name": "r²SCAN", "program": "dft", "known_error": "On compounds other than oxides and halides in our tests, it missed measured formation enthalpies by 0.06 eV per atom and volumes by 1.6% on average. Its competing phases and elements may have used any of our builds. Put on one zero, their energies agreed within 0.13 meV per atom in nine of ten, but about one magnetic run in fifty ended in another state."}, "notes": ["A learned potential took the relaxation's first steps, and DFT finished it. No distortion of lower symmetry was looked for, except any that an order of spins or orbitals brings, so the crystal may be unstable against one.", "The values with spin–orbit coupling rest on a further run, with no atom moved. All the others leave it out.", "The hull is built from a list of measured and predicted phases of these elements, in the same method. Most of those were relaxed by a learned potential and then loosely by DFT, which in a few left the potential's cell as it was.", "In our tests the cohesive energies of 22 transition metals missed by 0.4 eV per atom on average, and a compound carries its elements' errors in proportion.", "A label such as P1 counts that element's sites, in the structure's order.", "The formation energy is relative to hcp Ru, hcp Os and black P (measured enthalpies usually start from red P or else from white P, which lies higher).", "Our list of phases has no other structure of this formula, so none was compared."], "values": {"formation_energy_eV_per_atom": -0.649, "energy_above_hull_meV_per_atom": 0, "cohesive_energy_eV_per_atom": 5.31, "band_gap_eV": 0.74, "gap_is_direct": false, "least_direct_gap_eV": 1.2, "density_g_per_cm3": 7.82, "volume_Å3_per_atom": 14.69, "magnetic_order": "none", "formation_energy_with_spin_orbit_eV_per_atom": -0.64, "band_gap_with_spin_orbit_eV": 0.75, "least_direct_gap_with_spin_orbit_eV": 1.17, "dimensions_of_bonding": 3, "is_polar": false, "nearest_neighbours_Å": {"P–P": 2.24, "Ru–P": 2.35, "Os–P": 2.36}, "neighbours": {"Ru": "6 P (2 at 2.35 and 4 at 2.38 Å) and 2 Ru at 2.92 Å [RuP₆ octahedron, angles 76 to 104°]", "Os": "6 P (2 at 2.36 and 4 at 2.38 Å) and 2 Os at 2.92 Å [OsP₆ octahedron, angles 76 to 104°]", "P1": "1 P at 2.24 Å, 1 Ru at 2.35 Å and 2 Os at 2.38 Å", "P2": "1 P at 2.24 Å, 1 Os at 2.36 Å and 2 Ru at 2.38 Å"}, "lowest_mixture_of_other_formulas": [{"formula": "OsP2", "space_group": "Pnnm", "share_of_atoms": 0.5, "formation_energy_eV_per_atom": -0.607, "structure_is_from": "the Materials Project"}, {"formula": "RuP2", "space_group": "Pnnm", "share_of_atoms": 0.5, "formation_energy_eV_per_atom": -0.69, "structure_is_from": "the Materials Project"}], "energy_above_that_mixture_meV_per_atom": 0}, "structure": {"cell": {"a": 5.108, "b": 2.922, "c": 5.906, "beta": 90.06}, "sites": [["Ru", "1a", 0, 0, 0], ["Os", "1h", 0.5, 0.5, 0.5], ["P", "2m", 0.1628, 0, 0.6272], ["P", "2n", 0.3367, 0.5, 0.1264]], "relaxed_in": "r²SCAN", "before_relaxation": {"source": "a calculated one from the Open Quantum Materials Database", "space_group": "P2/m", "cell": {"a": 5.13, "b": 2.923, "c": 5.922, "beta": 90.03}, "sites": [["Ru", "1a", 0, 0, 0], ["Os", "1h", 0.5, 0.5, 0.5], ["P", "2m", 0.1619, 0, 0.628], ["P", "2n", 0.3378, 0.5, 0.1274]]}}, "notes_on_the_results": {"notes": ["Through its 6 P, Ru shares edges with 2 Ru, and corners with 8 Os. Through its 6 P, Os shares edges with 2 Os, and corners with 8 Ru.", "The relaxed crystal is itself among the listed phases, one from OQMD.", "No moments survive from a start with parallel spins.", "The band gap is indirect, from a point near k = (0.5, 0.15, −0.5) to a point near k = (0, 0.2, 0). The least direct gap lies at a point near k = (0.01, 0.22, −0.25). Here k is in the reciprocal axes of the conventional cell.", "At its size, the gap in r²SCAN is typically 20 to 40% too narrow, by our tests, and can be under half the real one."]}, "run_times": {"relaxation_and_ground_state": ["The learned potential PET-MAD, first guess at the structure, which DFT may not use (6 atoms): 15 s on 4 vCPUs (AMD EPYC).", "r²SCAN single point, 4 runs (6 atoms): from 7 s (140 k-points) to 18 s (96 k-points, spin-polarised) on 4 vCPUs (Intel Xeon), summing to 50 s.", "r²SCAN relaxation (6 atoms, 216 k-points, 7 steps): 26 s on 4 vCPUs (Intel Xeon).", "r²SCAN single point with band energies (6 atoms, 252 k-points, bands at 388 k-points): 5 s on 16 vCPUs (AMD EPYC).", "r²SCAN single point with band energies, 2 runs (6 atoms, 252 k-points): 8 s (bands at 18 k-points) and 10 s (bands at 41 k-points) on 4 vCPUs (Intel Xeon).", "r²SCAN+SOC single point with band energies (6 atoms, 140 k-points, bands at 16 k-points): 16 s on 4 vCPUs (Intel Xeon).", "Together these used 9.7 vCPU-minutes."]}}